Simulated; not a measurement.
{"formula": "CuInGa", "space_group": "P4/nmm", "property": "plasma frequency and Fermi velocity", "method": {"name": "r²SCAN", "program": "The DFT code and BoltzTraP2 26.3.1", "known_error": "In our tests on 28 metals, its plasma frequencies missed the measured ones by 13% in the median and were mostly too high, most of all in the magnets Fe and FeSn, at 1.7 and 2.6 times the measured."}, "notes": ["BoltzTraP2 interpolated the bands from 1152 irreducible k-points. The sums over the Fermi surface are at 300 K, without spin–orbit coupling. The plasma frequency is Drude's, unscreened. All electrons are taken to have one mean free path λ, which isn't calculated. Correlations that make electrons heavier are left out."], "structure": {"origin_choice": 2, "cell": {"a": 4.295, "c": 5.969}, "sites": [["Cu", "2c", 0.25, 0.25, 0.2787], ["In", "2a", 0.75, 0.25, 0], ["Ga", "2b", 0.75, 0.25, 0.5]], "relaxed_in": "r²SCAN", "starting_structure": "a calculated one from the Open Quantum Materials Database"}, "values": {"plasma_frequency_eV": 8.11, "rms_fermi_velocity_1e5_m_per_s": 12.3, "resistivity_times_mean_free_path_1e-16_ohm_m2": 9.49, "lowest_plasma_frequency_eV": 7.87, "highest_plasma_frequency_eV": 8.24, "resistivity_times_mean_free_path_along_best_axis_1e-16_ohm_m2": 9.25, "resistivity_times_mean_free_path_along_worst_axis_1e-16_ohm_m2": 10.0}, "ground_state": {"method": "r²SCAN", "program": "dft", "energy_above_hull_meV_per_atom": 29, "magnetic_order": "none"}, "notes_on_the_results": {"notes": ["The plasma frequency is 8.24 eV in the ab plane and 7.87 along c, with a root mean square of 8.11. On their own k-mesh, these sums have 0.30 states per eV and atom at the Fermi level.", "The resistivity times λ is 9.25 × 10⁻¹⁶ Ω m² in the ab plane and 10.0 along c, with a harmonic mean of 9.49."]}, "run_times": {"this_property": ["r²SCAN single point with band energies, 5 runs (6 atoms, 392 k-points): from 11 s (bands at 75 k-points) to 20 s (bands at 320 k-points) on 4 vCPUs (AMD EPYC), summing to 83 s.", "r²SCAN single point with band energies, 2 runs (6 atoms, 392 k-points): 7 s (bands at 432 k-points) and 13 s (bands at 1,152 k-points) on 16 vCPUs (AMD EPYC).", "BoltzTraP2, band interpolation and Boltzmann transport, 4 runs (6 atoms, 6 bands): from 11 s (75 irreducible k-points) to 18 s (1,152 irreducible k-points) on 4 vCPUs (AMD EPYC), summing to 57 s.", "Together these used 15 vCPU-minutes."]}}